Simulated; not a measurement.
{"formula": "NaTcCl4", "space_group": "P-1", "property": "Bader charges", "method": {"name": "r²SCAN+rVV10, with Bader's analysis of the density", "program": "our DFT code", "known_error": "In our tests on over 100 crystals, our DFT code's and VASP's mean charges of an element differed by 0.01 e in the median, and by about 0.3 e at most, in perchlorates, where our DFT code's match a calculation with all the electrons."}, "notes": ["A Bader charge is not an oxidation state: in a salt it's usually smaller, and in an alloy it also counts how the atoms share the space.", "Our own script averages the atoms' charges, and gives any maximum of the density on a bond between two like atoms of a non-metal or metalloid to those atoms.", "The remaining notes are on the crystal's structure and ground state.", "Without a U, the gap in r²SCAN+rVV10 of a compound with moments on an open d shell can be several times too narrow.", "r²SCAN+rVV10 can choose the wrong magnetic order, or give one to a crystal that really has none."], "caution": "The crystal's structure or ground state is in some doubt; see the notes after the results.", "structure": {"cell": {"a": 7.585, "b": 7.054, "c": 7.891, "alpha": 77.41, "beta": 49.21, "gamma": 62.13}, "sites": [["Na", "2i", 0.0358, 0.2334, 0.494], ["Tc", "2i", 0.4962, 0.6544, 0.5035], ["Cl", "2i", 0.0577, 0.8855, 0.7656], ["Cl", "2i", 0.068, 0.4174, 0.7547], ["Cl", "2i", 0.4616, 0.8194, 0.2303], ["Cl", "2i", 0.4733, 0.3509, 0.2209]], "relaxed_in": "r²SCAN+rVV10", "starting_structure": "a calculated one from the Alexandria database"}, "values": {"mean_charges_e": {"Na": 0.89, "Tc": 1.28, "Cl": -0.54}, "mean_basin_volumes_Å3": {"Na": 9.5, "Tc": 15.0, "Cl": 28.9}}, "ground_state": {"method": "r²SCAN+rVV10", "program": "our DFT code", "energy_above_hull_meV_per_atom": 45, "magnetic_order": "antiferromagnetic"}, "notes_on_the_results": {"notes": ["The remaining notes are on the crystal's structure and ground state.", "The crystal's relaxation moved far from the starting structure."]}, "run_times": {"this_property": ["Our DFT code, r²SCAN+rVV10 single point with Bader charges (12 atoms, 150 k-points, spin-polarised): 92 s on 16 vCPUs (Intel Xeon)."]}}